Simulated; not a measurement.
{"reaction": "Hf(iPr)Cl3 → HfCl3 + iPr", "what": "Loss of iPr from trichloro(isopropyl)hafnium as a radical, in the gas", "ligands": {"iPr": "isopropyl"}, "about": "Each species is calculated as one uncharged molecule in vacuum, in its lowest form found, whatever its form in a real solid, liquid or vapour. Molecules are chosen to fill series, and some have never been made.", "series": ["Loss of iPr from M(iPr)Cl3 as a radical, in the gas", "Loss of X from HfCl3X as a radical, in the gas", "Loss of iPr from Hf(iPr)Z3 as a radical, in the gas"], "method": {"program": "The DFT code, in Gaussian basis sets, with all electrons and scalar relativity (X2C).", "structures": "Shapes, conformers and spins were searched with the learned potential OrbMol-v2. The lowest few of each spin were then relaxed in PBE0-D3(BJ), which also gave the harmonic vibrations. That used x2c-TZVPPall on C and H, and the energies' basis on other atoms.", "energies": "Single points on those structures, each with a search for lower electronic states, in x2c-TZVPPall (quadruple zeta from K on) with added diffuse functions, and with no counterpoise correction. Open shells are unrestricted, and so is a singlet where that lowers it. Each species has the spin that is lowest in ωB97M-V, which is the main method. ωB97M(2) is a double hybrid. Its second-order term can fail badly for a partly filled d shell, above all in the first row.", "CCSD(T)": "On restricted Hartree–Fock orbitals, in x2c-TZVPPall, plus MP2's change on going to x2c-QZVPPall with added diffuse functions. Hf to Hg instead have cc-pwCVTZ-PP and cc-pwCVQZ-PP, with core potentials. The valence is correlated, with any shells just under it, and the rest is frozen. It isn't extrapolated to a complete basis.", "thermal_terms": "An ideal gas at 1 bar, of rigid rotors with PBE0-D3(BJ)'s unscaled harmonic vibrations. The entropy of modes under about 100 cm⁻¹ is damped by Grimme's formula. Only one conformer counts, so entropies and free energies of floppy molecules are rough. All the methods share these terms, and the spin–orbit shift.", "charges_and_bond_orders": "Intrinsic charges and spin populations come from the DFT code's own form of intrinsic atomic orbitals, and bond orders are Wiberg–Mayer indices in similar orbitals.", "spin_orbit_coupling": "Its shift is that of self-consistent two-component PBE0, in a triple-zeta basis with spin–orbit core potentials on heavy atoms. A light degenerate radical has its first-order lowering instead, and a free F, Cl or Br atom has its hydride's shift plus that lowering (an atom's from the DFT code's built-in PBE atom)."}, "check_against_measurements": "This reaction counts as unchecked, as the check had too few cases like it. On 30 measured transition metals' bond enthalpies (nearly all to F, Cl or methyl, and none of them to Zr or Hf), ωB97M-V is off by a mean of 18 kJ/mol (4.8%), and passes the marks that were set beforehand.", "check_of_the_search": "Of 139 random reactions that were searched again, with 2.5 times the effort and other random starts, 0 of 263 species and 2 of 32 saddles came out over 4 kJ/mol lower. The largest fall in a barrier was 41 kJ/mol (13%). The reaction enthalpies moved by a mean of 0.1 kJ/mol (0.04%). That leaves out 1 whose repeat hadn't ended.", "products_less_reactants": {"enthalpy_at_298_K_kJ_per_mol": {"ωB97M-V": 286.7, "PBE0-D3(BJ)": 276.0, "r²SCAN-D4": 264.8, "ωB97M(2)": 293.6, "CCSD(T)": 289.8}, "agreement": "The 5 values agree on its sign. They span 29 kJ/mol, or 10% of ωB97M-V's.", "its_parts_kJ_per_mol": {"ωB97M-V electronic energy": 296.3, "spin–orbit shift": -0.3, "PBE0-D3(BJ) zero-point energy": -10.8, "heating to 298 K": 1.5}, "PBE0-D3(BJ)_entropy_at_298_K_J_per_mol_K": 178, "ωB97M-V_Gibbs_energy_at_1_bar_kJ_per_mol": {"298 K": 234, "500 K": 197, "700 K": 161}, "D3(BJ)_dispersion's_part_of_PBE0's_value_kJ_per_mol": 17.1}, "the_broken_bond_in_PBE0-D3(BJ)": {"ligand": "iPr", "distances_Å": {"Hf–C": 2.167}, "bond_order": 0.88, "relaxed_force_constant_N_per_m": 209, "ligand's_intrinsic_charge_e": -0.28, "ligand's_Bader_charge_e": -0.45, "electronic_energy_to_part_the_unrelaxed_fragments_kJ_per_mol": 333, "their_relaxation_afterwards_kJ_per_mol": {"the rest": -14, "the ligand": -34}}, "ceilings_on_the_rate": {"method": "A rough ceiling, as no path was searched: the equilibrium constant, times the rate at which the two products would rejoin if every collision of hard spheres 5 Å across did so, and at most kT/h. A barrier to rejoining, a change of spin or the need to line up makes the real rate lower, perhaps by powers of ten. It's the forward rate alone, in the high-pressure limit, so a small molecule at a reactor's pressure can be far slower, and a surface far faster. The rates aren't checked against measurements, and an error of 10 kJ/mol changes one 8-fold at 300 °C. The methods share their entropies, whose error can be tenfold too, and isn't in the spread.", "200 °C": {"log10_of_the_rate_per_s": {"ωB97M-V": -12.5, "PBE0-D3(BJ)": -11.3, "r²SCAN-D4": -10.0, "ωB97M(2)": -13.2, "CCSD(T)": -12.8}, "spread_across_methods_in_powers_of_ten": 3.2, "in_ωB97M-V": {"set_by": "the products' parting", "ΔH_kJ_per_mol": 285, "log10_of_the_prefactor_of_exp(−ΔH/RT)_per_s": 19.0}}, "300 °C": {"log10_of_the_rate_per_s": {"ωB97M-V": -7.0, "PBE0-D3(BJ)": -6.0, "r²SCAN-D4": -5.0, "ωB97M(2)": -7.6, "CCSD(T)": -7.2}, "spread_across_methods_in_powers_of_ten": 2.6, "in_ωB97M-V": {"set_by": "the products' parting", "ΔH_kJ_per_mol": 284, "log10_of_the_prefactor_of_exp(−ΔH/RT)_per_s": 18.9}}, "400 °C": {"log10_of_the_rate_per_s": {"ωB97M-V": -3.1, "PBE0-D3(BJ)": -2.3, "r²SCAN-D4": -1.4, "ωB97M(2)": -3.6, "CCSD(T)": -3.4}, "spread_across_methods_in_powers_of_ten": 2.2, "in_ωB97M-V": {"set_by": "the products' parting", "ΔH_kJ_per_mol": 283, "log10_of_the_prefactor_of_exp(−ΔH/RT)_per_s": 18.8}}}, "species": [{"species": "Hf(iPr)Cl3", "name": "trichloro(isopropyl)hafnium", "formula": "C3H7Cl3Hf", "spin": "singlet", "starts_relaxed": {"by the learned potential": 16, "by DFT, until clearly higher": 1}, "in_PBE0-D3(BJ)": {"bonds_to_the_centre": [{"ligand": "iPr", "count": 1, "distances_Å": {"Hf–C": 2.167}, "bond_order": 0.88, "relaxed_force_constant_N_per_m": 209, "ligand's_intrinsic_charge_e": -0.28}, {"ligand": "Cl", "count": 3, "distances_Å": {"Hf–Cl": 2.318}, "bond_order": 1.04, "relaxed_force_constant_N_per_m": 242, "ligand's_intrinsic_charge_e": -0.34}], "angles_degrees": {"C–Hf–Cl": [104, 105], "Cl–Hf–Cl": [113, 114]}, "centre's_charge_e": {"intrinsic": 1.28, "Bader": 2.35}, "dipole_moment_D": 1.61, "highest_filled_level_eV": -7.5, "orbital_gap_eV": 5.88, "zero_point_energy_kJ_per_mol": 250.0, "entropy_at_298_K_J_per_mol_K": 456, "strongest_harmonic_infrared_bands_[cm⁻¹,km/mol]": [[391, 161], [889, 28], [3017, 75], [3082, 35], [3113, 33]], "atoms_Å": "Hf 0.000 0.000 0.000; C -0.436 -2.381 1.894; C -1.150 -1.681 0.739; C -1.499 -2.651 -0.389; H 0.514 -2.817 1.570; H -0.225 -1.707 2.727; H -1.045 -3.203 2.286; H -2.080 -1.228 1.118; H -0.601 -3.103 -0.818; H -2.050 -2.171 -1.200; H -2.121 -3.473 -0.016; Cl 1.953 -0.950 -0.812; Cl -1.335 0.958 -1.635; Cl 0.311 1.363 1.849"}}, {"species": "HfCl3", "name": "hafnium trichloride", "formula": "Cl3Hf", "spin": "doublet", "⟨S²⟩_in_ωB97M-V": 0.751, "starts_relaxed": {"by the learned potential": 16, "by DFT, until clearly higher": 5}, "in_PBE0-D3(BJ)": {"bonds_to_the_centre": [{"ligand": "Cl", "count": 3, "distances_Å": {"Hf–Cl": 2.307}, "bond_order": 1.06, "relaxed_force_constant_N_per_m": 251, "ligand's_intrinsic_charge_e": -0.33}], "angles_degrees": {"Cl–Hf–Cl": [120]}, "centre's_charge_e": {"intrinsic": 1.0, "Bader": 1.93}, "centre's_intrinsic_spin_population": 1.05, "dipole_moment_D": 0.0, "highest_filled_level_eV": -6.13, "orbital_gap_eV": 3.63, "zero_point_energy_kJ_per_mol": 8.3, "entropy_at_298_K_J_per_mol_K": 347, "strongest_harmonic_infrared_bands_[cm⁻¹,km/mol]": [[393, 173]], "atoms_Å": "Hf 0.000 0.000 0.000; Cl 0.525 -2.243 0.124; Cl -2.089 0.659 -0.722; Cl 1.567 1.585 0.594"}}, {"species": "iPr", "name": "isopropyl radical", "formula": "C3H7", "smiles": "C[CH]C", "spin": "doublet", "⟨S²⟩_in_ωB97M-V": 0.754}], "run_times": ["search over shapes, conformers and spins, with the learned potential OrbMol-v2, 3 runs (4 to 14 atoms): 12 to 47 s each on 4 vCPUs (AMD EPYC, Intel Xeon).", "PBE0-D3(BJ) relaxations and vibrations, in the DFT code (14 atoms): 200 s on 8 vCPUs (AMD EPYC).", "single points in four functionals, with PBE0's charges and bond orders, in the DFT code (14 atoms): 146 s on 8 vCPUs (AMD EPYC).", "PBE0-D3(BJ) relaxations and vibrations, in the DFT code, 2 runs (4 to 10 atoms): 15 to 500 s each on 4 vCPUs (AMD EPYC).", "single points in four functionals, with PBE0's charges and bond orders, in the DFT code, 2 runs (4 to 10 atoms): 28 to 69 s each on 4 vCPUs (AMD EPYC).", "PBE0 single points without and with spin–orbit coupling, in the DFT code (14 atoms): 19 s on 8 vCPUs (AMD EPYC).", "CCSD(T) in a triple-zeta basis, and MP2 in a quadruple-zeta one, in the DFT code (14 atoms): 385 s on 16 vCPUs (AMD EPYC).", "PBE0 single points without and with spin–orbit coupling, in the DFT code, 2 runs (4 to 10 atoms): 13 to 28 s each on 4 vCPUs (AMD EPYC).", "CCSD(T) in a triple-zeta basis, and MP2 in a quadruple-zeta one, in the DFT code, 2 runs (4 to 10 atoms): 24 to 118 s each on 8 vCPUs (AMD EPYC).", "PBE0-D3(BJ) single points of the two unrelaxed fragments, in the DFT code (4 atoms): 16 s on 4 vCPUs (AMD EPYC)."]}